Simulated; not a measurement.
{"subject": "SiGe with Sb on 0.926% of the Si sites (2.2×10²⁰ cm⁻³)", "series": ["Dopants on 0.926% of the Si sites of SiGe (2.2×10²⁰ cm⁻³)", "Sb on Si in SiGe"], "host": {"name": "SiGe", "space_group": "F-43m", "conventional_vectors_ang": {"a": [5.547, 0.0, 0.0], "b": [0.0, 5.547, 0.0], "c": [0.0, 0.0, 5.547]}, "about": "Its lattice was relaxed beforehand in our DFT code, with r²SCAN. It's an ordered model of an alloy whose real crystals are usually disordered.", "conduction_edge_at": "0.83 of the way from Γ to X", "valence_edge_at": "Γ"}, "cell": {"about": "One neutral dopant in a periodic cell with the undoped lattice, so the dopants form an ordered array, all of them substitutional, with no pairs, clusters or compensating defects. It doesn't show whether so much can be dissolved, or how much of it would be active in a real sample. In particular, one neutral dopant can't form a negative DX centre by taking another's electron.", "formula": "Ge108Si107Sb", "nearest_dopants_apart_ang": 16.6, "vectors_ang": [[16.64, 0.0, 0.0], [0.0, 16.64, 0.0], [0.0, 0.0, 16.64]]}, "structure": {"method": "r²SCAN in VASP 6.6.1 (our patched build), on a k-mesh of 3×3×3, through Γ, with our own optimiser. PBEsol first relaxed 6 starts with no symmetry in a cell of 64 atoms: the dopant on its site, with its neighbours moved out or in, with a bond broken in either of two ways, and shaken. r²SCAN then relaxed the lowest few there, each with the symmetry that it nearly had, and the best once more with no symmetry and a bond stretched. The lowest, and up to three others that might be lower at this concentration, were then relaxed in this cell. A form with less symmetry is taken only if it's lower by about 0.03 eV. In r²SCAN, a dopant whose valence differs from the replaced atom's began with a moment, and unless one is given lost it, or was lower without it. A hybrid's own relaxation, which wasn't run, might trap a carrier that this leaves free.", "site": "Si site, beside 4 Ge", "point_group": "-43m", "keeps_the_site's_symmetry": true, "dopant's_move_ang": 0.0, "bonds_ang": ["Ge 2.616", "Ge 2.616", "Ge 2.616", "Ge 2.616"], "the_replaced_atom's_bonds_ang": ["Ge 2.402", "Ge 2.402", "Ge 2.402", "Ge 2.402"], "atoms_near_the_dopant_ang": ["Sb 0.000 0.000 0.000", "Ge -1.510 -1.510 -1.510", "Ge -1.510 1.510 1.510", "Ge 1.510 -1.510 1.510", "Ge 1.510 1.510 -1.510", "Si 0.016 2.811 2.811", "Si -0.016 2.811 -2.811", "Si -0.016 -2.811 2.811", "Si 0.016 -2.811 -2.811", "Si 2.811 0.016 2.811", "Si 2.811 -0.016 -2.811", "Si 2.811 2.811 0.016", "Si 2.811 -2.811 -0.016", "Si -2.811 -0.016 2.811", "Si -2.811 0.016 -2.811", "Si -2.811 2.811 -0.016", "Si -2.811 -2.811 0.016"]}, "lattice_strain": {"method": "r²SCAN in VASP 6.6.1 (our patched build): the doped cell's stress, less the undoped cell's and corrected for the plane waves' cutoff and the forces left on its atoms, over the host's stiffness. This is the strain that would free the cell, to first order, averaged over the dopant's orientations. It includes the free carriers' own effect. The bands below are at the undoped lattice, and the gap's further change is the undoped host's under this strain, in r²SCAN.", "known_error": "Against measured lattices, for 17 dopants in Si, Ge, diamond, GaAs, GaSb and two oxides, the median error in the strain over the dopants' density was 0.25 Å³, or 9%, with every sign right, which passed our check. In those oxides, Nb's in SrTiO₃ was 1% too large, and Sn's in In₂O₃ 37% too small. It has no layered host.", "mean_linear_strain_percent": 0.078, "linear_strain_over_the_dopants'_density_ang3": 3.58, "gap's_further_change_eV": 0.004}, "bands": {"method": "Each method is a self-consistent run in VASP 6.6.1 (our patched build) on the structure above, with a Gaussian smearing of 0.08 eV and no spin–orbit coupling. Our own script unfolds its orbitals by projecting them on the host's Bloch states. A doped cell's band edge is where most of the weight of the host's edge state has gone, so the dopant's own states may lie in the gap beyond it. Where the dopant splits degenerate states, an edge or valley is the mean of those that fold onto one k-point of the cell. Changes are from the same cell with no dopant, and an edge's own shift is against the mean potential at the cores of the host's atoms beyond the dopant's neighbours. A share on an atom is that of the weight within all the atoms' spheres. Carriers count as free where over half of their orbital (or 35%, if that gives a whole number of them) lies on the host's few states nearest the edge, or nearly all on its nearest dozen, and the edge itself holds some. Two filled orbitals that share one such state evenly count as one. The plane waves reach 330 eV, with the PAW files Ge_GW, Sb_GW and Si_GW. The undoped host's Fermi surface for that many carriers comes from fine k-meshes of its primitive cell, in the same method, at 0 K, and gives the rigid bands' values. The unfolded band's shift and slope at 2 pairs of k-points then give the values with the dopant, and those with the same carriers in a uniform background in its place. Those points lie away from the array's Bragg planes, on HSE06's surface for the nearest of 0.5, 1, 2 or 3 carriers in the cell. An ordered array also slows an orbital just by mixing in the host's states that it folds nearby, as a random alloy wouldn't. So the slope is divided by that which the same mixture of up to 14 of the nearest would have in the rigid bands. The Fermi level and the edges keep the array's repulsion between those states, except among nearly level ones, whose mean is taken. The optical mass is ne²/ε₀ωp², with ωp unscreened, so a measured plasma edge lies lower by about √ε∞. It has no enhancement by phonons. None of these functionals has the carriers' dynamical screening, which narrows a real doped crystal's gap, and only the hybrid has part of their exchange. The array folds host states near the conduction edge onto each other, and the dopant's self-consistent potential mixes them. The scattering potential is the root-mean-square matrix element between those that first become nearly level, about 0.00 eV from the edge and 0.38 Å⁻¹ apart, times the cell's volume. Where a second band is nearly level at the same wavevector, the mean includes the element with it too, which may be zero by symmetry. In the Born approximation the rate of scattering between them goes as its square. It isn't a mobility, and says nothing of scattering between other states. It's left out where the dopant mixes them strongly with further levels.", "known_error": "The masses missed our check against measured plasma energies: for 10 pairs of host and dopant, HSE06's median error was 32%, and the meta-GGAs' 19 to 34%. In HSE06, Mo in In₂O₃ got no mass, and counts as a miss. P in Ge was within 1%, Sn in In₂O₃ about 10% too light, C in GaAs 45% too heavy, and Nb in SrTiO₃ 65% too light. Two labs' masses for Al in ZnO themselves differ by a factor of 1.8. The rise of the absorption edge, or of the Fermi level over the valence edge, missed our check: for 10 donors in oxides and GaN, HSE06's was always above the measured one, by a median of 0.24 eV, or 82%, and the meta-GGAs' by 0.23 to 0.29 eV. It had the right order in 39 of the 41 pairs of one lab's samples that differ by over 0.05 eV. The gap's narrowing by carriers missed our check: for Si in β-Ga₂O₃ and Zn in GaAs, HSE06 gave only about 12% of that inferred from measurements, and the meta-GGAs about 5%. In our tests on F in ZnO and Al in Si, a cutoff of 620 eV with finer grids moved the meta-GGAs' change of gap, Fermi level and mass by at most 1%. For Al in 54 atoms of Si, a finer k-mesh moved HSE06's by 3%, 1% and under 1%. The array's shape matters. For 147 dopants in two shapes of cell, scaled to one concentration, r²SCAN's change of gap differed by a median of 0.012 eV (28% of it), and for one in ten by over 0.04 eV, or more than its own size. Between two shapes of cell, for 120 donors and acceptors in r²SCAN, the dopant's effect on the Fermi level differed by a median of 0.006 eV (2% of its depth), and for one in ten by over 0.04 eV (9%). Its effect on the mass differed by under 4% of the mass for nine in ten.", "r²SCAN, a meta-GGA": {"k_mesh": "3×3×3, through Γ", "spin": "It was run without spin.", "outcome": "Each dopant gives 1 free electron to the host's conduction band, or 2.2×10²⁰ cm⁻³.", "undoped_gap_eV": 0.774, "gap_change_eV": -0.009, "conduction_edge": {"shift_eV": -0.021, "weight_kept_percent": 99, "on_the_dopant_percent": 1.7}, "valence_edge": {"shift_eV": -0.013, "weight_kept_percent": 100, "on_the_dopant_percent": 0.7}, "next_valleys": [{"band": "conduction", "at": "L", "from_the_edge_when_undoped_eV": 0.421, "change_eV": 0.012}], "free_electrons": {"with_the_dopant": {"fermi_level_above_the_conduction_edge_eV": 0.105, "fermi_level_above_the_valence_edge_eV": 0.87, "optical_mass_in_electron_masses": 0.317, "unscreened_plasma_energy_eV": 0.971}, "undoped_in_a_uniform_background": {"gap_change_eV": -0.002, "fermi_level_above_the_conduction_edge_eV": 0.105, "optical_mass_in_electron_masses": 0.312, "unscreened_plasma_energy_eV": 0.979}, "undoped_with_rigid_bands": {"fermi_level_above_the_conduction_edge_eV": 0.105, "optical_mass_in_electron_masses": 0.312, "unscreened_plasma_energy_eV": 0.979, "states_at_the_fermi_level_per_eV_cm3": 3.1e+21}, "rigid_bands'_change_with_spin_orbit_coupling": {"fermi_level's_depth_eV": 0.001, "optical_mass_percent": -1}}, "band_at_the_fermi_surface": {"slope_over_the_undoped_band's": 0.98, "at_each_pair_of_k_points": [0.97, 1.0], "with_only_the_seven_nearest_put_down_to_the_array": 0.98, "with_the_array's_own_slowing": 0.95, "weight_kept_percent": 97, "on_the_dopant_percent": 2.4, "mostly_in_its_shell": "p", "on_the_replaced_atom_when_undoped_percent": 0.4}, "scattering_potential_for_electrons_eV_ang3": 12.0}, "TASK, a meta-GGA made for band gaps": {"k_mesh": "3×3×3, through Γ", "spin": "It was run without spin.", "outcome": "Each dopant gives 1 free electron to the host's conduction band, or 2.2×10²⁰ cm⁻³.", "undoped_gap_eV": 1.105, "gap_change_eV": -0.015, "conduction_edge": {"shift_eV": -0.028, "weight_kept_percent": 99, "on_the_dopant_percent": 1.8}, "valence_edge": {"shift_eV": -0.013, "weight_kept_percent": 100, "on_the_dopant_percent": 0.7}, "next_valleys": [{"band": "conduction", "at": "L", "from_the_edge_when_undoped_eV": 0.541, "change_eV": 0.006}], "free_electrons": {"with_the_dopant": {"fermi_level_above_the_conduction_edge_eV": 0.103, "fermi_level_above_the_valence_edge_eV": 1.194, "optical_mass_in_electron_masses": 0.312, "unscreened_plasma_energy_eV": 0.98}, "undoped_in_a_uniform_background": {"gap_change_eV": -0.008, "fermi_level_above_the_conduction_edge_eV": 0.103, "optical_mass_in_electron_masses": 0.303, "unscreened_plasma_energy_eV": 0.993}, "undoped_with_rigid_bands": {"fermi_level_above_the_conduction_edge_eV": 0.104, "optical_mass_in_electron_masses": 0.304, "unscreened_plasma_energy_eV": 0.993, "states_at_the_fermi_level_per_eV_cm3": 3.1e+21}}, "band_at_the_fermi_surface": {"slope_over_the_undoped_band's": 0.97, "at_each_pair_of_k_points": [0.94, 1.0], "with_only_the_seven_nearest_put_down_to_the_array": 0.97, "with_the_array's_own_slowing": 0.94, "weight_kept_percent": 96, "on_the_dopant_percent": 2.6, "mostly_in_its_shell": "s", "on_the_replaced_atom_when_undoped_percent": 0.4}, "scattering_potential_for_electrons_eV_ang3": 12.0}, "LAK, a meta-GGA made for gaps and bonding": {"k_mesh": "3×3×3, through Γ", "spin": "It was run without spin.", "outcome": "Each dopant gives 1 free electron to the host's conduction band, or 2.2×10²⁰ cm⁻³.", "undoped_gap_eV": 1.112, "gap_change_eV": -0.011, "conduction_edge": {"shift_eV": -0.023, "weight_kept_percent": 99, "on_the_dopant_percent": 1.9}, "valence_edge": {"shift_eV": -0.012, "weight_kept_percent": 100, "on_the_dopant_percent": 0.7}, "next_valleys": [{"band": "conduction", "at": "L", "from_the_edge_when_undoped_eV": 0.451, "change_eV": 0.009}], "free_electrons": {"with_the_dopant": {"fermi_level_above_the_conduction_edge_eV": 0.102, "fermi_level_above_the_valence_edge_eV": 1.203, "optical_mass_in_electron_masses": 0.316, "unscreened_plasma_energy_eV": 0.973}, "undoped_in_a_uniform_background": {"gap_change_eV": -0.001, "fermi_level_above_the_conduction_edge_eV": 0.103, "optical_mass_in_electron_masses": 0.316, "unscreened_plasma_energy_eV": 0.973}, "undoped_with_rigid_bands": {"fermi_level_above_the_conduction_edge_eV": 0.103, "optical_mass_in_electron_masses": 0.316, "unscreened_plasma_energy_eV": 0.973, "states_at_the_fermi_level_per_eV_cm3": 3.3e+21}}, "band_at_the_fermi_surface": {"slope_over_the_undoped_band's": 1.0, "at_each_pair_of_k_points": [1.0, 1.0], "with_only_the_seven_nearest_put_down_to_the_array": 1.0, "with_the_array's_own_slowing": 0.96, "weight_kept_percent": 94, "on_the_dopant_percent": 2.7, "mostly_in_its_shell": "s", "on_the_replaced_atom_when_undoped_percent": 0.4}, "scattering_potential_for_electrons_eV_ang3": 15.0}, "no_result": {"HSE06": "It wasn't run in this cell."}, "agreement": "The methods agree on the number of free carriers. At the undoped lattice the gap changes by no more than 0.01 eV in r²SCAN, and narrows in TASK and LAK. Against the rigid bands', the optical mass changes by no more than 8% in r²SCAN, TASK and LAK."}, "run_times": ["PBEsol relaxation of a doped cell in VASP, 6 runs (64 atoms): 158 to 389 s each on 8 vCPUs (AMD EPYC).", "r²SCAN relaxation of a doped cell in VASP (64 atoms): 558 s on 16 vCPUs (AMD EPYC).", "r²SCAN relaxation of a doped cell in VASP, 2 runs (64 to 216 atoms): 1,492 to 2,537 s each on 32 vCPUs (AMD EPYC, Intel Xeon).", "r²SCAN bands of the doped cell in VASP (216 atoms): 2,667 s on 32 vCPUs (AMD EPYC).", "r²SCAN bands of the undoped cell in VASP (216 atoms): 2,429 s on 32 vCPUs (AMD EPYC).", "r²SCAN bands of the undoped cell with carriers in a uniform background in VASP (216 atoms): 2,390 s on 32 vCPUs (AMD EPYC).", "TASK bands of the doped cell in VASP (216 atoms): 2,593 s on 32 vCPUs (AMD EPYC).", "TASK bands of the undoped cell in VASP (216 atoms): 2,068 s on 32 vCPUs (AMD EPYC).", "TASK bands of the undoped cell with carriers in a uniform background in VASP (216 atoms): 2,958 s on 32 vCPUs (AMD EPYC).", "LAK bands of the doped cell in VASP (216 atoms): 1,899 s on 32 vCPUs (Intel Xeon).", "LAK bands of the undoped cell in VASP (216 atoms): 2,666 s on 32 vCPUs (AMD EPYC).", "LAK bands of the undoped cell with carriers in a uniform background in VASP (216 atoms): 2,332 s on 32 vCPUs (AMD EPYC).", "r²SCAN stress of the doped cell in VASP (216 atoms): 2,365 s on 32 vCPUs (AMD EPYC).", "r²SCAN stress of the undoped cell in VASP (216 atoms): 1,239 s on 32 vCPUs (Intel Xeon)."]}